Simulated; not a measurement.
{"formula": "CaMgAu6", "space_group": "Pmm2", "property": "Bader charges", "method": {"name": "r²SCAN, with Bader's analysis of the density", "program": "our DFT code", "known_error": "In our tests on over 100 crystals, our DFT code's and VASP's mean charges of an element differed by 0.01 e in the median, and by about 0.3 e at most, in perchlorates, where our DFT code's match a calculation with all the electrons."}, "notes": ["A Bader charge is not an oxidation state: in a salt it's usually smaller, and in an alloy it also counts how the atoms share the space.", "Our own script averages the atoms' charges, and gives any maximum of the density on a bond between two like atoms of a non-metal or metalloid to those atoms.", "Electrons between the atoms, as in an electride, count as an atom's unless the density has a maximum there.", "The values leave out spin–orbit coupling."], "structure": {"cell": {"a": 4.857, "b": 5.911, "c": 5.159}, "sites": [["Ca", "1a", 0, 0, 0], ["Mg", "1d", 0.5, 0.5, 0.3214], ["Au", "1b", 0, 0.5, 0.0015], ["Au", "1c", 0.5, 0, 0.353], ["Au", "2g", 0, 0.2606, 0.4947], ["Au", "2h", 0.5, 0.2585, 0.8313]], "relaxed_in": "r²SCAN", "starting_structure": "a calculated one from the Alexandria database"}, "values": {"mean_charges_e": {"Ca": 1.41, "Mg": 1.66, "Au": -0.51}, "mean_basin_volumes_Å3": {"Ca": 11.5, "Mg": 5.8, "Au": 21.8}}, "ground_state": {"method": "r²SCAN", "program": "our DFT code", "energy_above_hull_meV_per_atom": 40, "magnetic_order": "none"}, "run_times": {"this_property": ["Our DFT code, r²SCAN single point with Bader charges (8 atoms, 588 k-points): 57 s on 4 vCPUs (AMD EPYC)."]}}